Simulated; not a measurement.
{"formula": "C5H7Br2ClN2O", "space_group": "P2_1/c", "property": "effective masses", "method": {"name": "r²SCAN+rVV10 without spin–orbit coupling or phonons, as the bare bands' conductivity masses, averaged over each edge's carriers at 300 K", "program": "The DFT code and BoltzTraP2 26.3.1", "known_error": "We have no test on crystals of molecules or on bands as narrow as its electrons', whose masses depend strongly on the functional, and whose real carriers often hop as small polarons."}, "notes": ["A carrier's mass is the harmonic mean over directions.", "The distance to the next band is the least at one k-point, among the states within 0.1 eV of the edge.", "Coordinates of k are in the reciprocal axes of the conventional cell.", "The remaining notes are on the crystal's structure and ground state.", "In a crystal of molecules, the gap in r²SCAN+rVV10 was typically 35 to 45% narrower than by G₀W₀ in our tests."], "structure": {"cell": {"a": 6.55, "b": 16.894, "c": 8.171, "beta": 94.68}, "sites": [["C", "4e", 0.0205, 0.0219, 0.2333], ["C", "4e", 0.0593, 0.1642, 0.2625], ["C", "4e", 0.1241, 0.0902, 0.2035], ["C", "4e", 0.1512, 0.5254, 0.1749], ["C", "4e", 0.2139, 0.5966, 0.1179], ["H", "4e", 0.0724, 0.5343, 0.6872], ["H", "4e", 0.0867, 0.2172, 0.7857], ["H", "4e", 0.1595, 0.7171, 0.1117], ["H", "4e", 0.2779, 0.2391, 0.1781], ["H", "4e", 0.3447, 0.6054, 0.0473], ["H", "4e", 0.4208, 0.7396, 0.4619], ["H", "4e", 0.4005, 0.7021, 0.8139], ["O", "4e", 0.4914, 0.7175, 0.9098], ["N", "4e", 0.1081, 0.6626, 0.1504], ["N", "4e", 0.148, 0.2334, 0.2388], ["Br", "4e", 0.2944, 0.0676, 0.6294], ["Br", "4e", 0.3543, 0.0885, 0.0813], ["Cl", "4e", 0.2216, 0.6623, 0.5986]], "relaxed_in": "r²SCAN+rVV10", "starting_structure": "a measured one from the Crystallography Open Database"}, "values": {"electron_mass_mₑ": 5.3, "electron_masses_by_direction_mₑ": {"at 17° from c": 2.8, "at 17° from the normal to the bc plane": 6.6, "along b": 18}, "electron_density_of_states_mass_mₑ": 6.9, "effective_density_of_conduction_states_at_300_K_per_cm3": 4.5e+20, "conduction_bottom_at": "near k = (0.01, 0.08, −0.43)", "distance_to_the_next_conduction_band_eV": 0.0, "hole_mass_mₑ": 2.5, "hole_masses_by_direction_mₑ": {"along a": 1.4, "normal to the ab plane": 2.2, "along b": 47}, "hole_density_of_states_mass_mₑ": 3.9, "effective_density_of_valence_states_at_300_K_per_cm3": 2e+20, "valence_top_at": "near k = (0.01, 0.08, −0.43)", "distance_to_the_next_valence_band_eV": 0.0}, "ground_state": {"method": "r²SCAN+rVV10", "program": "dft", "energy_above_hull_meV_per_atom": 204, "magnetic_order": "none"}, "notes_on_the_results": {"notes": ["Two bands meet at the valence top, to within 5 meV.", "The remaining notes are on the crystal's structure and ground state.", "Its volume ends 5% smaller than in the measured structure from which it began. The calculation leaves out thermal and zero-point expansion."]}, "run_times": {"this_property": ["r²SCAN+rVV10 single point with band energies, 6 runs (72 atoms, 12 k-points): from 7 s (bands at 2 k-points) to 3.0 min (bands at 320 k-points) on 16 vCPUs, summing to 5.7 min.", "BoltzTraP2, band interpolation and Boltzmann transport (72 atoms, 8 bands, 370 irreducible k-points): 3 s on 4 vCPUs (Intel Xeon).", "Together these used 92 vCPU-minutes."]}}